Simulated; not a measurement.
{"series": "Core levels after adsorption of the compounds MMe3 on bare amorphous Al₂O₃", "what_changes": "the central atom M", "about": "These values are gathered from the members' own records, and the series may have further members that aren't given here. A pair of members is compared in the methods that have both. The methods disagree on it if two put it in opposite orders, each by more than any stated margin, and it's otherwise too close to tell if one is within that margin. Signs are counted likewise. A percentage is null where the mean size is within the margin. Agreement between methods doesn't show that they're right.", "quantities": [{"quantity": "shift of the named atom's line from the free molecule's, in eV", "methods_and_checks": ["Plane-wave PAW DFT in VASP 6.6.1, as the difference of total energies with and without a core hole, corrected on a surface for the hole's periodic images. Each functional takes the same structure, which r²SCAN+rVV10 in our DFT code relaxed, mostly from a learned potential's proposal. Each element's binding energies are tied to one measured line, so the functionals' agreement on their size shows little, and it's their changes between members that test them. The runs have a frozen core, and on our test molecules r²SCAN's 2p shifts of Al, Si, P and S were on average 6 to 7% larger than all-electron PySCF's, by up to 0.6 eV, and some metals' were off by as large a share or more. A small shift whose initial- and final-state parts nearly cancel can be off by a larger one. A member with unlike atoms of an element gives the sort that its note names. Unless the quantity names an element, that atom can be of another element from one member to the next, as the one that binds comes first. Outside metals each face has its own zero, its vacuum level, so a change of binding energy between faces includes that of their potentials, and spectra wouldn't show it as it stands. Members can differ in their site and coverage, and their own records have the known errors."], "members": [{"member": "AlMe3", "note": "2p3/2 of Al in AlMe3, bonded to 3 C, and to O of the surface; counted from free AlMe3's Al bonded to 3 C; its sort is unchecked against measurements", "r²SCAN": -0.33, "HSE06": -0.32, "PBEsol": -0.43}, {"member": "GaMe3", "note": "2p3/2 of Ga in GaMe3, bonded to 2 C, and to O of the surface; counted from free GaMe3's Ga bonded to 3 C; its own record has a doubt; its sort is unchecked against measurements", "r²SCAN": 0.12, "HSE06": 0.18, "PBEsol": 0.04}, {"member": "InMe3", "note": "3d5/2 of In in InMe3, bonded to 2 C, and to O of the surface; counted from free InMe3's In bonded to 3 C; its own record has a doubt; its sort is unchecked against measurements", "r²SCAN": 0.45, "HSE06": 0.47, "PBEsol": 0.34}], "agreement": {"margin": 0.1, "all methods": {"on_each_member's_sign": {"agree": 2, "disagree": 0, "too_close_to_tell": 1}, "on_each_pair's_order": {"agree": 3, "disagree": 0}}, "HSE06 against r²SCAN": {"on_each_member's_sign": {"agree": 3, "disagree": 0}, "on_each_pair's_order": {"agree": 3, "disagree": 0}, "mean_difference": 0.03, "mean_absolute_difference_as_percent_of_the_mean_size": 10.0, "mean_absolute_difference_in_changes_between_members_as_percent_of_their_mean_size": 6.4}, "PBEsol against r²SCAN": {"on_each_member's_sign": {"agree": 2, "disagree": 0, "too_close_to_tell": 1}, "on_each_pair's_order": {"agree": 3, "disagree": 0}, "mean_difference": -0.0967, "mean_absolute_difference_as_percent_of_the_mean_size": 32.2, "mean_absolute_difference_in_changes_between_members_as_percent_of_their_mean_size": 3.8}}}, {"quantity": "C 1s binding energy from the clean face's vacuum level, in eV", "methods_and_checks": ["Plane-wave PAW DFT in VASP 6.6.1, as the difference of total energies with and without a core hole, corrected on a surface for the hole's periodic images. Each functional takes the same structure, which r²SCAN+rVV10 in our DFT code relaxed, mostly from a learned potential's proposal. Each element's binding energies are tied to one measured line, so the functionals' agreement on their size shows little, and it's their changes between members that test them. The runs have a frozen core, and on our test molecules r²SCAN's 2p shifts of Al, Si, P and S were on average 6 to 7% larger than all-electron PySCF's, by up to 0.6 eV, and some metals' were off by as large a share or more. A small shift whose initial- and final-state parts nearly cancel can be off by a larger one. A member with unlike atoms of an element gives the sort that its note names. Unless the quantity names an element, that atom can be of another element from one member to the next, as the one that binds comes first. Outside metals each face has its own zero, its vacuum level, so a change of binding energy between faces includes that of their potentials, and spectra wouldn't show it as it stands. Members can differ in their site and coverage, and their own records have the known errors."], "members": [{"member": "AlMe3", "note": "1s of C in AlMe3, bonded to 3 H and Al, and to Al of the surface; its sort is unchecked against measurements", "r²SCAN": 289.93, "HSE06": 289.97, "PBEsol": 289.96}, {"member": "GaMe3", "note": "1s of C in GaMe3, bonded to 3 H, and to Al of the surface; its own record has a doubt; its sort is unchecked against measurements", "r²SCAN": 289.69, "HSE06": 289.75, "PBEsol": 289.74}, {"member": "InMe3", "note": "1s of C in InMe3, bonded to 3 H, and to Al of the surface; its own record has a doubt; its sort is unchecked against measurements", "r²SCAN": 289.29, "HSE06": 289.34, "PBEsol": 289.35}], "agreement": {"margin": 0.1, "all methods": {"on_each_member's_sign": {"agree": 3, "disagree": 0}, "on_each_pair's_order": {"agree": 3, "disagree": 0}}, "HSE06 against r²SCAN": {"on_each_member's_sign": {"agree": 3, "disagree": 0}, "on_each_pair's_order": {"agree": 3, "disagree": 0}, "mean_difference": 0.05, "mean_absolute_difference_as_percent_of_the_mean_size": 0.0, "mean_absolute_difference_in_changes_between_members_as_percent_of_their_mean_size": 3.1}, "PBEsol against r²SCAN": {"on_each_member's_sign": {"agree": 3, "disagree": 0}, "on_each_pair's_order": {"agree": 3, "disagree": 0}, "mean_difference": 0.0467, "mean_absolute_difference_as_percent_of_the_mean_size": 0.0, "mean_absolute_difference_in_changes_between_members_as_percent_of_their_mean_size": 4.7}}}, {"quantity": "shift from the substrate's own line, of a surface atom that the species has changed, in eV", "methods_and_checks": ["Plane-wave PAW DFT in VASP 6.6.1, as the difference of total energies with and without a core hole, corrected on a surface for the hole's periodic images. Each functional takes the same structure, which r²SCAN+rVV10 in our DFT code relaxed, mostly from a learned potential's proposal. Each element's binding energies are tied to one measured line, so the functionals' agreement on their size shows little, and it's their changes between members that test them. The runs have a frozen core, and on our test molecules r²SCAN's 2p shifts of Al, Si, P and S were on average 6 to 7% larger than all-electron PySCF's, by up to 0.6 eV, and some metals' were off by as large a share or more. A small shift whose initial- and final-state parts nearly cancel can be off by a larger one. A member with unlike atoms of an element gives the sort that its note names. Unless the quantity names an element, that atom can be of another element from one member to the next, as the one that binds comes first. Outside metals each face has its own zero, its vacuum level, so a change of binding energy between faces includes that of their potentials, and spectra wouldn't show it as it stands. Members can differ in their site and coverage, and their own records have the known errors."], "members": [{"member": "AlMe3", "note": "1s of surface O bonded to 2 Al, and to Al of the species; its sort is unchecked against measurements", "r²SCAN": -0.12, "HSE06": -0.12, "PBEsol": -0.1}, {"member": "GaMe3", "note": "1s of surface O bonded to 2 Al, and to Ga of the species; its own record has a doubt; its sort is unchecked against measurements", "r²SCAN": -0.41, "HSE06": -0.39, "PBEsol": -0.34}, {"member": "InMe3", "note": "1s of surface O bonded to 2 Al, and to In of the species; its own record has a doubt; its sort is unchecked against measurements", "r²SCAN": -0.61, "HSE06": -0.6, "PBEsol": -0.56}], "agreement": {"margin": 0.1, "all methods": {"on_each_member's_sign": {"agree": 2, "disagree": 0, "too_close_to_tell": 1}, "on_each_pair's_order": {"agree": 3, "disagree": 0}}, "HSE06 against r²SCAN": {"on_each_member's_sign": {"agree": 3, "disagree": 0}, "on_each_pair's_order": {"agree": 3, "disagree": 0}, "mean_difference": 0.01, "mean_absolute_difference_as_percent_of_the_mean_size": 2.6, "mean_absolute_difference_in_changes_between_members_as_percent_of_their_mean_size": 4.1}, "PBEsol against r²SCAN": {"on_each_member's_sign": {"agree": 2, "disagree": 0, "too_close_to_tell": 1}, "on_each_pair's_order": {"agree": 3, "disagree": 0}, "mean_difference": 0.0467, "mean_absolute_difference_as_percent_of_the_mean_size": 12.3, "mean_absolute_difference_in_changes_between_members_as_percent_of_their_mean_size": 10.2}}}]}